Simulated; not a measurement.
{"series": "A free film of tetragonal (P4₂/nmc) HfO2 with (110) faces, 6 layers of cations thick, at its crystal's own lattice, with n × (O replaced by NH) on each face of the cell", "what_changes": "the number n", "about": "These values are gathered from the members' own records, and the series may have further members that aren't given here. A pair of members is compared in the methods that have both. The methods disagree on it if two put it in opposite orders, each by more than any stated margin, and it's otherwise too close to tell if one is within that margin. Signs are counted likewise. A percentage is null where the mean size is within the margin. Agreement between methods doesn't show that they're right.", "quantities": [{"quantity": "the film's energy over the compound's usual crystal, against free NH3 and H2O at 0 K, in meV per cation", "methods_and_checks": ["Single points, in VASP unless another code is named, on r²SCAN+rVV10 structures that the learned potential PET-MAD searched, at 0 K with static nuclei. One-shot HSE06 is HSE06's energy and levels on r²SCAN+rVV10's orbitals, without self-consistency. It hasn't been checked against measurements. A search with twice the effort, from another seed, found a lower form, by over 0.02 J/m², in 3 of 34 films with an ending or moved ions that keep their phase. The largest gain was 0.09 J/m², or 8% of their mean surface energy. The records give the forms so found, but a film with no such start may have missed as much."], "members": [{"member": "n = 1", "note": "It has left its phase, as it was cut, and its middle fits the monoclinic (P2₁/c) crystal.", "r²SCAN+rVV10": 724.7, "r²SCAN": 660.8, "PBEsol": 626.6, "LDA": 693.4, "one-shot HSE06": 607.0, "HSE06": 605.1}, {"member": "n = 2", "note": "A film that we count as having left this phase is 0.53 J/m² lower in r²SCAN+rVV10. Any faces with which it leaves its phase are passed over, so its faces needn't be those that it has at other thicknesses.", "r²SCAN+rVV10": 1044.2, "r²SCAN": 1001.2, "PBEsol": 919.4, "LDA": 974.8, "one-shot HSE06": 933.5, "HSE06": 930.8}], "agreement": {"margin": 3.0, "all methods": {"on_each_member's_sign": {"agree": 2, "disagree": 0}, "on_each_pair's_order": {"agree": 1, "disagree": 0}}, "r²SCAN against r²SCAN+rVV10": {"on_each_member's_sign": {"agree": 2, "disagree": 0}, "on_each_pair's_order": {"agree": 1, "disagree": 0}, "mean_difference": -53.5, "mean_absolute_difference_as_percent_of_the_mean_size": 6.0, "mean_absolute_difference_in_changes_between_members_as_percent_of_their_mean_size": 6.5}, "PBEsol against r²SCAN+rVV10": {"on_each_member's_sign": {"agree": 2, "disagree": 0}, "on_each_pair's_order": {"agree": 1, "disagree": 0}, "mean_difference": -111.0, "mean_absolute_difference_as_percent_of_the_mean_size": 12.6, "mean_absolute_difference_in_changes_between_members_as_percent_of_their_mean_size": 8.4}, "LDA against r²SCAN+rVV10": {"on_each_member's_sign": {"agree": 2, "disagree": 0}, "on_each_pair's_order": {"agree": 1, "disagree": 0}, "mean_difference": -50.4, "mean_absolute_difference_as_percent_of_the_mean_size": 5.7, "mean_absolute_difference_in_changes_between_members_as_percent_of_their_mean_size": 11.9}, "one-shot HSE06 against r²SCAN+rVV10": {"on_each_member's_sign": {"agree": 2, "disagree": 0}, "on_each_pair's_order": {"agree": 1, "disagree": 0}, "mean_difference": -114.0, "mean_absolute_difference_as_percent_of_the_mean_size": 12.9, "mean_absolute_difference_in_changes_between_members_as_percent_of_their_mean_size": 2.2}, "HSE06 against r²SCAN+rVV10": {"on_each_member's_sign": {"agree": 2, "disagree": 0}, "on_each_pair's_order": {"agree": 1, "disagree": 0}, "mean_difference": -117.0, "mean_absolute_difference_as_percent_of_the_mean_size": 13.2, "mean_absolute_difference_in_changes_between_members_as_percent_of_their_mean_size": 1.9}}}, {"quantity": "the film's gap, in eV", "methods_and_checks": ["Single points, in VASP unless another code is named, on r²SCAN+rVV10 structures that the learned potential PET-MAD searched, at 0 K with static nuclei. One-shot HSE06 is HSE06's energy and levels on r²SCAN+rVV10's orbitals, without self-consistency. The crystals' ionisation energies in HSE06, one-shot or self-consistent, against 9 from photoemission on oxides and GaN: 7% off on average (our mark is 10%), and 3 are too large in size; the changes between them are 71% off (mark 50%), and 24 of 27 go the right way. This missed our marks. A search with twice the effort, from another seed, found a lower form, by over 0.02 J/m², in 3 of 34 films with an ending or moved ions that keep their phase. The largest gain was 0.09 J/m², or 8% of their mean surface energy. The records give the forms so found, but a film with no such start may have missed as much. With hydrogen on the faces, the levels depend on which of several nearly tied arrangements is lowest. In 33 of our first 94 watered films with several forms, those within 0.1 eV of each other differed by over 0.5 eV in the vacuum's step, and by up to 1.9 eV, or 30% of an ionisation energy. One-shot gaps are wider than self-consistent ones by 10% in TiO2, 32% in CeO2, and within 5% of them in our other compounds that had both."], "members": [{"member": "n = 1", "note": "It has left its phase, as it was cut, and its middle fits the monoclinic (P2₁/c) crystal.", "r²SCAN+rVV10": 3.36, "one-shot HSE06": 4.34, "HSE06": 4.25}, {"member": "n = 2", "note": "A film that we count as having left this phase is 0.53 J/m² lower in r²SCAN+rVV10. Any faces with which it leaves its phase are passed over, so its faces needn't be those that it has at other thicknesses.", "r²SCAN+rVV10": 3.31, "one-shot HSE06": 4.33, "HSE06": 4.25}], "agreement": {"margin": 0.05, "all methods": {"on_each_member's_sign": {"agree": 2, "disagree": 0}, "on_each_pair's_order": {"agree": 0, "disagree": 0, "too_close_to_tell": 1}}, "one-shot HSE06 against r²SCAN+rVV10": {"on_each_member's_sign": {"agree": 2, "disagree": 0}, "on_each_pair's_order": {"agree": 0, "disagree": 0, "too_close_to_tell": 1}, "mean_difference": 1.0, "mean_absolute_difference_as_percent_of_the_mean_size": 30.0, "mean_absolute_difference_in_changes_between_members_as_percent_of_their_mean_size": null}, "HSE06 against r²SCAN+rVV10": {"on_each_member's_sign": {"agree": 2, "disagree": 0}, "on_each_pair's_order": {"agree": 0, "disagree": 0, "too_close_to_tell": 1}, "mean_difference": 0.915, "mean_absolute_difference_as_percent_of_the_mean_size": 27.4, "mean_absolute_difference_in_changes_between_members_as_percent_of_their_mean_size": null}}}, {"quantity": "the energy of the change from the bare film, against free NH3 and H2O at 0 K, in eV for each (O replaced by NH)", "methods_and_checks": ["Single points, in VASP unless another code is named, on r²SCAN+rVV10 structures that the learned potential PET-MAD searched, at 0 K with static nuclei. One-shot HSE06 is HSE06's energy and levels on r²SCAN+rVV10's orbitals, without self-consistency. It hasn't been checked against measurements. A search with twice the effort, from another seed, found a lower form, by over 0.02 J/m², in 3 of 34 films with an ending or moved ions that keep their phase. The largest gain was 0.09 J/m², or 8% of their mean surface energy. The records give the forms so found, but a film with no such start may have missed as much."], "members": [{"member": "n = 1", "note": "It has left its phase, as it was cut, and its middle fits the monoclinic (P2₁/c) crystal.", "r²SCAN+rVV10": -0.128, "r²SCAN": -0.166, "PBEsol": -0.172, "LDA": -0.184, "one-shot HSE06": -0.319, "HSE06": -0.32}, {"member": "n = 2", "note": "A film that we count as having left this phase is 0.53 J/m² lower in r²SCAN+rVV10. Any faces with which it leaves its phase are passed over, so its faces needn't be those that it has at other thicknesses.", "r²SCAN+rVV10": 0.895, "r²SCAN": 0.938, "PBEsol": 0.793, "LDA": 0.752, "one-shot HSE06": 0.82, "HSE06": 0.817}], "agreement": {"margin": 0.03, "all methods": {"on_each_member's_sign": {"agree": 2, "disagree": 0}, "on_each_pair's_order": {"agree": 1, "disagree": 0}}, "r²SCAN against r²SCAN+rVV10": {"on_each_member's_sign": {"agree": 2, "disagree": 0}, "on_each_pair's_order": {"agree": 1, "disagree": 0}, "mean_difference": 0.0025, "mean_absolute_difference_as_percent_of_the_mean_size": 7.9, "mean_absolute_difference_in_changes_between_members_as_percent_of_their_mean_size": 7.9}, "PBEsol against r²SCAN+rVV10": {"on_each_member's_sign": {"agree": 2, "disagree": 0}, "on_each_pair's_order": {"agree": 1, "disagree": 0}, "mean_difference": -0.073, "mean_absolute_difference_as_percent_of_the_mean_size": 14.3, "mean_absolute_difference_in_changes_between_members_as_percent_of_their_mean_size": 5.7}, "LDA against r²SCAN+rVV10": {"on_each_member's_sign": {"agree": 2, "disagree": 0}, "on_each_pair's_order": {"agree": 1, "disagree": 0}, "mean_difference": -0.0995, "mean_absolute_difference_as_percent_of_the_mean_size": 19.5, "mean_absolute_difference_in_changes_between_members_as_percent_of_their_mean_size": 8.5}, "one-shot HSE06 against r²SCAN+rVV10": {"on_each_member's_sign": {"agree": 2, "disagree": 0}, "on_each_pair's_order": {"agree": 1, "disagree": 0}, "mean_difference": -0.133, "mean_absolute_difference_as_percent_of_the_mean_size": 26.0, "mean_absolute_difference_in_changes_between_members_as_percent_of_their_mean_size": 11.3}, "HSE06 against r²SCAN+rVV10": {"on_each_member's_sign": {"agree": 2, "disagree": 0}, "on_each_pair's_order": {"agree": 1, "disagree": 0}, "mean_difference": -0.135, "mean_absolute_difference_as_percent_of_the_mean_size": 26.4, "mean_absolute_difference_in_changes_between_members_as_percent_of_their_mean_size": 11.1}}}]}